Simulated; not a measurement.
{"formula": "Rb2HfF6", "space_group": "P-3m1", "property": "lattice thermal conductivity", "of": {"temperature_K": 300}, "method": {"name": "the phonons' Boltzmann equation with three-phonon, four-phonon and isotope scattering, and wave-like tunnelling between branches, on forces from r²SCAN", "program": "The DFT code, phono3py 4.13 and FourPhonon 1.3, with our own scripts for the force constants", "known_error": "In our tests near 300 K, some in PBEsol, crystals that were too anharmonic for this method or had imaginary modes came out at 0.3 to 4 times the measured value."}, "notes": ["Wavevectors q are in the reciprocal axes of the conventional cell.", "The values leave out spin–orbit coupling.", "The remaining notes are on the crystal's structure and ground state.", "The gap of a halide in r²SCAN is typically 25 to 35% too narrow, by our tests."], "caution": "Some of these results are doubtful; see the notes after them.", "structure": {"cell": {"a": 6.106, "c": 4.773}, "sites": [["Rb", "2d", "1/3", "2/3", 0.3032], ["Hf", "1a", 0, 0, 0], ["F", "6i", 0.1584, 0.8416, 0.7698]], "relaxed_in": "r²SCAN", "starting_structure": "a measured one from the Crystallography Open Database"}, "values": {"conductivity_W_per_m_K": null}, "ground_state": {"method": "r²SCAN", "program": "dft", "energy_above_hull_meV_per_atom": 0, "magnetic_order": "none"}, "notes_on_the_results": {"notes": ["The conductivity isn't settled, since at 300 K the calculated widths of its phonons are on average 12.3% of their frequencies, and we trust this perturbation theory only up to 8%. Without four-phonon scattering, whose calculated rates are unsure once they are so high, the mean width would be 4.7%. The fitted force constants give no imaginary phonon.", "The solution itself came to 0.70 W/(m K), as a mean over directions. That and the figures below may be far off, and count as no values. In our tests, crystals that were too anharmonic mostly came out at 0.4 to 0.9 times their measured conductivities, but CuI at 4 times. The force constants were fitted to the forces in 100 randomly displaced supercells, with Born charges found by perturbation theory with r²SCAN.", "By direction, the solution came to 0.66 W/(m K) in the plane of a and b, and 0.78 along c.", "The heat capacity is 2.15 MJ/(m³ K). In displacements as large as classical thermal motion's, the cubic forces are 22% of the harmonic ones. The strongest bonds set that figure, which says little of a loosely held atom. Over all the modes, most of which carry little heat, the phonons' widths are on average 12.3% of their frequencies, and would be 4.7% without four-phonon scattering. Four-phonon collisions make 29% of the scattering of those that carry the heat.", "Half of the heat is carried by phonons below 43 cm⁻¹, and nine tenths below 201, in a spectrum that reaches 588 and whose widest gap runs from 259 to 455. Half is carried by free paths of over 3.5 nm, in modes that hold 2.0% of the heat capacity. Half is carried by phonons that are faster than 1.6 km/s, and half by those that live longer than 2.2 ps. These medians follow whichever modes still carry the heat, so more scattering can raise them.", "By frequency, in steps of 25 cm⁻¹ from zero, the shares of the heat are 23, 39, 13, 3, 3, 2, 2, 5, 2 and 3%, with 5% above 250. By branch, counted from the lowest at each wavevector, the first 6 carry 21, 22, 29, 1, 1 and 1%, and the other 21 together 26%.", "These are the 8 modes with the largest shares of the heat on this mesh of 1,053 wavevectors, each with its number of equivalent wavevectors, its frequency, speed and lifetime, and their joint share: branch 3 at q = (1/9, 0, 0), ×6, 22 cm⁻¹, 3.1 km/s, 7.6 ps, 4.7%; branch 1 at q = (1/9, 0, 0), ×6, 12 cm⁻¹, 1.7 km/s, 14 ps, 2.6%; branch 3 at q = (0, 1/9, 1/13), ×6, 28 cm⁻¹, 3.1 km/s, 4.5 ps, 2.1%; branch 3 at q = (1/9, 1/9, 1/13), ×12, 40 cm⁻¹, 2.7 km/s, 3.1 ps, 1.9%; branch 3 at q = (1/9, 0, 1/13), ×6, 26 cm⁻¹, 2.9 km/s, 4.4 ps, 1.9%; branch 3 at q = (1/9, 1/9, 0), ×6, 37 cm⁻¹, 2.8 km/s, 5.1 ps, 1.8%; branch 3 at q = (0, 0, 1/13), ×2, 15 cm⁻¹, 2.8 km/s, 14 ps, 1.8%; branch 3 at q = (2/9, 0, 0), ×6, 43 cm⁻¹, 2.9 km/s, 4.4 ps, 1.5%. The modes nearest Γ also stand for the longer waves that the mesh misses, so their shares, and those of the lowest frequencies, depend on the mesh. The four-phonon rates are sampled at random, so the lifetime and share of a mode that is scattered mostly that way can be far off.", "It would be 45% higher without four-phonon scattering, the same with one isotope of each element, and the same by relaxation times. Tunnelling between modes gives 33% of it, or 0.23 W/(m K), which is left out of the shares of the heat above. Our own correction for the longest sound waves, which phono3py's mesh samples poorly, gives 6% of the conductivity. In grains of 100 nm, whose walls scatter every phonon, it is 0.67 W/(m K), or 96% as much. That includes 0.23 W/(m K) of tunnelling, which was calculated again with the walls' scattering added to the modes' widths. Of the heat in those grains, tunnelling aside, half is carried below 44 cm⁻¹ and nine tenths below 208, and the lowest three branches carry 70%. With tunnelling, the conductivity within such a grain is 0.63 W/(m K) along a, 0.63 along b and 0.75 along c. Tunnelling isn't calculated again for the mean values without four-phonon scattering and with one isotope of each element, but is held at 0.23 W/(m K).", "By the fitted force constants, the lowest optical mode at Γ is 48 cm⁻¹, moving the atoms mostly perpendicular to c, with 100% of its kinetic energy on F; and the lowest mode of the waves that double the cell, at M, is 40 cm⁻¹, moving the atoms mostly perpendicular to c, with 50% of its kinetic energy on Hf, 27% on F and 23% on Rb. A mode can be low because its atoms are heavy, so these shares needn't show which atom is held most loosely.", "At 300 K its phonons are strongly damped. Heat then also shifts their frequencies, which is left out, and can change the value by a third or more.", "A separate calculation of its harmonic spectrum, by frozen waves, found no imaginary mode at its own wavevectors."]}, "run_times": {"this_property": ["Drawing of randomly displaced supercells: 1 s on 4 vCPUs (Intel Xeon).", "r²SCAN single point, 80 runs: from 10 s (36 atoms, 3 k-points) to 30 s (45 atoms, 6 k-points) on 4 vCPUs, summing to 26 min.", "r²SCAN single point, 24 runs (45 atoms): from 10 s to 15 s (both of those: 2×2×2 k-mesh) on 16 vCPUs (AMD EPYC), summing to 4.7 min.", "r²SCAN DFPT permittivity and Born charges with their ground state (9 atoms, 80 k-points, further k-points of its own for the field's response): 17 s on 4 vCPUs (AMD EPYC).", "phono3py and FourPhonon, phonon Boltzmann transport with three-phonon scattering and randomly sampled four-phonon processes, after a fit of force constants to given forces (9 atoms, 1,053 three-phonon q-points): 5.2 min on 16 vCPUs (AMD EPYC).", "Together these used 4.4 vCPU-hours."]}}